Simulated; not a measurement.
{"title": "Selective deposition: a molecule's loss from a full layer of BuSH [butanethiol] on bare NiAl(110), by heat", "notation": "A star marks what is bound to the surface. Where an atom or a bond is called the face's, it may be the layer's.", "scope": "Only a few sorts of loss were searched, and “the by-product” is whatever leaves the layer. The molecule's going back as it came isn't among them. What a scission leaves on the metal wasn't followed further. No other isomer of what leaves was searched.", "series": [{"series": "Selective deposition: a molecule's loss from a layer of BuSH [butanethiol] on each surface, by heat", "what_changes": "the surface"}, {"series": "Selective deposition: a molecule's loss from a layer of each inhibitor on bare NiAl(110), by heat", "what_changes": "the inhibitor"}], "method": {"slab": "The slab was cut from the bulk crystal, with 4 atomic layers. The lowest 2 are held at the bulk's places. It carries a layer of C₄H₉S from BuSH, held by S–Ni bonds (BuSH → C₄H₉S* + ½ H₂), with 6 in the cell, or 6.5 per nm². Learned potentials proposed that packing, and it's full by our own criterion. For each sort of loss up to three molecules were tried, from the half that the potential finds better held (or the nearest pairs, for a disulfide), and the easiest is given. A weaker one may go sooner, and the last ones later. For this record DFT relaxed all but the 32 held atoms of the slab's 148 (Al₃₂Ni₃₂C₂₄H₅₄S₆), in a periodic cell of 11.43 by 9.90 Å at 125° (0.92 nm²) that is 30 Å high.", "dft": "Plane-wave PAW DFT, with a cutoff of 510 eV (around which the plane waves fade out), a 2×2 mesh of k-points shifted from Γ by 0.5 and 0.5 of a step, Gaussian smearing of 0.2 eV and a dipole correction. Structures were converged on r²SCAN+rVV10's own forces, to 0.03 eV/Å unless a doubt says otherwise, by our optimiser, in which a learned potential only chooses the next point. Each energy is then a single point with a search for lower electronic states, magnetic ones included. The values in optB88-vdW, rev-vdW-DF2 and RPBE are such single points on r²SCAN+rVV10's structures, and not those methods' own minima or saddles. RPBE has no dispersion term, so can put a state that dispersion binds, as it does a large adsorbed molecule, far too high.", "search_for_reactions": "The sorts of reaction were chosen by rule, from the molecule's groups and the face's sites. Each was searched with the potential PET-MAD (PET-MAD-S 1.6, learned from r²SCAN without spin), with D3(BJ) added, from many conformers at a few sites of each kind, by climbing from half-made bonds and by driving them. DFT followed the likeliest paths of the likeliest sorts, going by their tops and by how firmly their products are held. A product is its own path's, and a lower one may lie at another site. A saddle has a negative curvature in DFT, and was followed down on both sides. No barrier was searched for between the layer and a path's own start. A lower path, or another reaction altogether, may exist.", "warnings": "The optimiser's points go through the program's interface for dynamics, which can warn of a trajectory's energy whenever the search jumps to an unrelated structure. A real change of electronic state at a given structure shows against its single point, and is then listed as a doubt.", "states": "All of these are r²SCAN+rVV10's, unless a key names another method. An atom's number is its place in the cell, and a bonded neighbour is any atom within about 1.3 times the sum of the covalent radii, which at a saddle can be a mere contact. Energies count from the surface before the step, with any arriving gas far away. An imaginary wavenumber is from DFT's curvature along a direction that the optimiser's model gave, so its size is a lower limit. The dipole is the whole cell's, and is positive where its positive end is on top. Lists of vibrations hold the other atoms still, and so can give a smaller imaginary one. Positions are those of the molecule and the atoms that hold it, with the vacuum along +z."}, "known_errors": ["This method's transition states missed our check against measurements: r²SCAN+rVV10 put 18 of 19, mostly of small molecules on silicon and metals, lower against the gas than experiments do, and was off by 0.38 eV on average (76% of their mean size, or 3.7 decades in a rate at 250 °C), and rev-vdW-DF2 by 0.30 eV (59%). A second check judged r²SCAN+rVV10's mean errors by pass marks that we fixed beforehand. Its measurements are mostly of small molecules, and its desorptions mostly of weakly bound ones, near 200 K. The 55 free-energy barriers to desorption from metals were 22% off, mostly too high, which passes, but is no better than guessing one value for all (rev-vdW-DF2 was 30% off, mostly too low, and misses). Without Au and Ag r²SCAN+rVV10's error is 32%, which would miss. The 31 on bare oxides and graphite were 18% off, which passes (rev-vdW-DF2 was 29% off, and misses). The 20 prefactors of desorption were 1.5 decades off, mostly too high, which only just passes, but is no better than guessing one value for all. The 16 free-energy barriers to a first reaction on metals were 26% off, mostly too low, which misses (rev-vdW-DF2 was 26% off, mostly too low, and misses). The 14 free-energy barriers to a layer's decomposition on metals were 51% off, mostly too high, which misses, and is no better than guessing one value for all (rev-vdW-DF2 was 50% off, and misses). The worst was four times too high, in a perfect layer that left its fragments no free site, and 3 more layers gave no value. The 10 chances that a precursor reacts at a collision were 4.2 decades off, too high in 8, which misses, and is no better than guessing one value for all (rev-vdW-DF2 was 4.0 decades off, too high in 8, and misses). About half of those references are our estimates from the dose that saturates a face, whereas the calculation is for its best site. The 12 chances that H₂ or CH₄ reacts at a collision with a metal were 1.6 decades off, too high in 12, which passes (rev-vdW-DF2 was 1.0 decades off, too high in 10, and passes). The 43 full layers' densities were 27% off, which misses. On metals the outcome was right for 42 of 43 molecules that react on heating, and 18 of 27 that leave whole, which misses. Another 5 of its slowest cases hadn't ended. No rate was checked for a precursor of Mo, Ru or Hf, on a native oxide, or for any precursor on a layer.", "Outside the rates, energies are electronic ones, extrapolated to no smearing, with no zero-point, thermal or entropy terms and no spin–orbit coupling. They hold for this slab and coverage, and the slab's size wasn't varied for this case.", "The layer is one small, perfect patch, and its neighbours' rearranging adds noise to every energy. A molecule beside a gap, a step or an earlier loss may go much sooner. One that has made further bonds to the face or to its neighbours, which this layer leaves out, may go much later.", "These are calculated steps on ideal slabs, and no forecast of whether or where a film grows, even where the methods agree. A rule that we built on such steps called 22 of 50 published cases of selective deposition rightly (44%), where always saying “no selectivity” gets 25."], "doubts": ["Some of these results are doubtful; see the notes after them."], "reactions": [{"sort": "S–C scission", "equation": "C₄H₉S* → C₄H₉* + S*", "reacting_bonds": {"where_the_path's_search_began": "with the C brought to a Ni atom bonded to six Al, four Ni and one S, for the second molecule that was tried", "bonds_to_break": ["S111–C110"], "pairs_that_the_search_drew_together": ["C110–Ni52"]}, "outcome": "One saddle was found on the path.", "values": [{"quantity": "energy of the highest saddle, from the surface before it", "eV": {"r²SCAN+rVV10": 1.06, "optB88-vdW": 0.95, "rev-vdW-DF2": 0.94, "RPBE": 1.14}, "agreement": "The slab's 3 methods with dispersion agree on the sign, and span 0.12 eV, or 11% of r²SCAN+rVV10's value. RPBE, without dispersion, has the same sign as r²SCAN+rVV10."}, {"quantity": "reaction energy with all the products on the surface, from the surface before it", "eV": {"r²SCAN+rVV10": 0.7, "optB88-vdW": 0.55, "rev-vdW-DF2": 0.58, "RPBE": 0.82}, "agreement": "The slab's 3 methods with dispersion agree on the sign, and span 0.15 eV, or 21% of r²SCAN+rVV10's value. RPBE, without dispersion, has the same sign as r²SCAN+rVV10."}], "states": [{"state": "the path's start", "is": "a minimum", "energy_eV": 0.0, "lengths_Å": {"S111–C110": 1.86, "C110–Ni52": 3.4}}, {"state": "the saddle", "is": "a saddle", "energy_eV": 1.06, "lengths_Å": {"S111–C110": 2.31, "C110–Ni52": 2.33}, "imaginary_wavenumber_per_cm": 267, "bonded_neighbours_Å": {"Ni52": "S111 2.21, C110 2.33, Al57 2.45, Al63 2.47, Al60 2.57, Al58 2.60, Al42 2.76, Al44 2.79, Ni50 2.76", "C110": "H119 1.09, H120 1.09, C109 1.52, Ni52 2.33", "S111": "Ni50 2.19, Ni52 2.21, Al58 2.24"}, "bader_charges_e": {"Ni52": -0.75, "C110": -0.14, "S111": -0.9}, "work_function_eV": 2.83, "dipole_e_Å": 1.11}, {"state": "the path's end", "is": "a minimum", "energy_eV": 0.7, "lengths_Å": {"S111–C110": 2.77, "C110–Ni52": 2.0}, "bonded_neighbours_Å": {"Ni52": "C110 2.00, S111 2.22, Al57 2.42, Al63 2.50, Al60 2.68, Al58 2.80", "C110": "H119 1.09, H120 1.09, C109 1.53, Ni52 2.00", "S111": "Al58 2.20, Ni50 2.21, Ni52 2.22"}, "bader_charges_e": {"Ni52": -0.46, "C110": -0.16, "S111": -1.07}, "work_function_eV": 3.04, "dipole_e_Å": 1.01, "other_bonds_since_the_reactants": "Ni36–Ni52, Al42–Ni52 and Al44–Ni52 parted"}], "vibrations_at_its_top": {"method": "r²SCAN+rVV10, harmonic, with imaginary wavenumbers written as negative", "moving_atoms": "CH2NiS", "zero_point_energy_less_the_reactants_eV": -0.06, "wavenumbers_per_cm": [3159, 3080, 1418, 1110, 1023, 736, 613, 383, 322, 265, 239, 201, 165, 140, -212]}, "positions_Å": {"the saddle": "Ni50 5.80 -0.13 11.91; Ni52 8.50 0.00 12.46; Al58 7.15 2.18 12.03; C109 8.65 0.55 15.95; C110 8.53 -0.37 14.75; S111 6.79 0.70 13.67; H119 7.86 -1.20 14.93; H120 9.50 -0.75 14.44", "the path's end": "Ni50 5.77 -0.13 11.90; Ni52 8.61 -0.08 12.94; Al57 9.97 -1.90 12.11; Al58 7.18 2.13 12.01; Al60 9.93 2.06 12.03; Al63 7.26 -2.04 12.18; C109 8.81 0.30 15.97; C110 8.73 -0.73 14.83; S111 6.70 0.77 13.68; H119 7.82 -1.31 14.96; H120 9.56 -1.44 14.90"}}], "other_sorts_that_were_searched": [{"sort": "loss of an alkene", "equation": "C₄H₉S* → C₄H₈ + S* + H*", "outcome": "The potential ranked it behind those above, so DFT didn't follow it."}], "rates": {"about": "Rates are by transition-state theory, from each named method's energies on r²SCAN+rVV10's structures, with a value for each temperature. The spread is the range of the methods' logarithms. rev-vdW-DF2 and optB88-vdW are close kin, so their agreement shows little. Gases are ideal, with their translation, rigid rotation, symmetry number and spin. Calculated vibrations are r²SCAN+rVV10's harmonic ones, of the whole molecule and of the surface's light atoms that it engages. A small imaginary one counts as real, and any under 50 cm⁻¹ is raised to that. Estimated vibrations come from a rule of ours, which turns a gas's rigid motions into soft vibrations and is fitted to calculated ones, so their prefactors are only typical ones. On 919 calculated states, most of them outside that fit, it misses the free energy's thermal part by 12% on average (about 13-fold in a rate at 280 °C), and by far more with bulky ligands, so it's shifted to match a like calculated state where there is one. “At once” marks a constant over kT/h, about 10¹³ s⁻¹, where this theory fails and no spread is given. A reaction's rate is how fast an unreacted site is converted for good, if that were its only reaction. A product can fall back until its by-product leaves, or until a further step uses it up, which is assumed to take a second. Only the time that a site spends unreacted is counted, so a rate can exceed that step's. Tunnelling, other conformers and a weakly bound molecule's free gliding are left out, so the spread isn't the whole error. These are single steps on an ideal face, and not rates of growth.", "celsius": [150, 250, 350, 450], "reactions": [{"equation": "C₄H₉S* → C₄H₉* + S*", "note": "By r²SCAN+rVV10 at 150 °C its product mostly falls back, so its rate rests on the assumed further step, and would be higher if that is quicker, as when its parts move apart on the metal or one of them desorbs.", "vibrations": "calculated and estimated", "over_its_transition_state": {"log10_prefactor_per_second_at_250_C": 13.1, "arrhenius_activation_energy_eV_at_250_C": {"r²SCAN+rVV10": 1.03, "rev-vdW-DF2": 0.91, "optB88-vdW": 0.92}, "log10_rate_constant_per_second": {"r²SCAN+rVV10": [0.8, 3.2, 4.8, 5.9], "rev-vdW-DF2": [2.3, 4.4, 5.8, 6.8], "optB88-vdW": [2.1, 4.2, 5.7, 6.7], "spread": [1.5, 1.2, 1.0, 0.9]}}, "log10_reverse_rate_constant_per_second": {"r²SCAN+rVV10": [8.7, 9.6, 10.2, 10.7], "rev-vdW-DF2": [8.7, 9.6, 10.2, 10.7], "optB88-vdW": [8.1, 9.2, 9.9, 10.4], "spread": [0.6, 0.4, 0.3, 0.3]}, "log10_rate_of_first_reaching_its_product_per_site_per_second": {"r²SCAN+rVV10": [0.8, 3.2, 4.8, 5.9], "rev-vdW-DF2": [2.3, 4.4, 5.8, 6.8], "optB88-vdW": [2.1, 4.2, 5.7, 6.7], "spread": [1.5, 1.2, 1.0, 0.9]}, "log10_rate_per_site_per_second": {"r²SCAN+rVV10": [-7.9, -6.4, -5.4, -4.7], "rev-vdW-DF2": [-6.4, -5.3, -4.5, -3.9], "optB88-vdW": [-6.0, -4.9, -4.2, -3.7], "spread": [1.9, 1.5, 1.2, 1.0]}}]}, "notes_on_the_results": {"doubts": ["In C₄H₉S* → C₄H₉* + S* nothing was followed to the gas. Its products lie where the path ended, which may be far above their lowest places. So the molecule may decompose nearly as fast as it crosses that top."]}, "run_times": ["r²SCAN+rVV10 relaxation, with the learned potential PET-MAD choosing the steps (148 atoms): 115 s on 16 vCPUs (Intel Xeon).", "r²SCAN+rVV10 single point, with a search for lower electronic states, 4 runs (148 atoms): 461 to 889 s each on 16 vCPUs (AMD EPYC, Intel Xeon).", "search for the step's paths with the learned potential PET-MAD and D3(BJ), 2 runs (148 atoms): 1,876 to 3,453 s each on 32 vCPUs (Intel Xeon).", "r²SCAN+rVV10 search for saddles and their ends in the DFT code, with the learned potential PET-MAD choosing the steps (148 atoms): 3,713 s on 16 vCPUs (Intel Xeon).", "rev-vdW-DF2 single point, with a search for lower electronic states (148 atoms): 467 s on 16 vCPUs (Intel Xeon).", "optB88-vdW single point, with a search for lower electronic states (148 atoms): 471 s on 16 vCPUs (Intel Xeon).", "RPBE single point, with a search for lower electronic states (148 atoms): 164 s on 16 vCPUs (AMD EPYC).", "rev-vdW-DF2 single points on 2 structures in the DFT code, with a search for lower electronic states (148 atoms): 492 s on 16 vCPUs (Intel Xeon).", "optB88-vdW single points on 2 structures in the DFT code, with a search for lower electronic states (148 atoms): 485 s on 16 vCPUs (Intel Xeon).", "RPBE single points on 2 structures in the DFT code, with a search for lower electronic states (148 atoms): 332 s on 16 vCPUs (Intel Xeon).", "r²SCAN+rVV10 force constants by finite differences in the DFT code, 2 runs (148 atoms): 575 to 715 s each on 16 vCPUs (Intel Xeon)."]}